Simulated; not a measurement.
{"formula": "PHSF2", "space_group": "P2_1/c", "property": "Bader charges", "method": {"name": "r²SCAN+rVV10, with Bader's analysis of the density", "program": "our DFT code", "known_error": "In our tests on over 100 crystals, our DFT code's and VASP's mean charges of an element differed by 0.01 e in the median, and by about 0.3 e at most, in perchlorates, where our DFT code's match a calculation with all the electrons."}, "notes": ["A Bader charge is not an oxidation state: in a salt it's usually smaller, and in an alloy it also counts how the atoms share the space.", "Our own script averages the atoms' charges, and gives any maximum of the density on a bond between two like atoms of a non-metal or metalloid to those atoms.", "The remaining notes are on the crystal's structure and ground state.", "In a crystal of molecules, the gap in r²SCAN+rVV10 was typically 35 to 45% narrower than by G₀W₀ in our tests."], "structure": {"cell": {"a": 9.196, "b": 4.204, "c": 8.266, "beta": 98.95}, "sites": [["P", "4e", 0.2238, 0.0258, 0.4184], ["H", "4e", 0.262, 0.6996, 0.0415], ["S", "4e", 0.3732, 0.2514, 0.8321], ["F", "4e", 0.1109, 0.2367, 0.4921], ["F", "4e", 0.1128, 0.6624, 0.792]], "relaxed_in": "r²SCAN+rVV10", "starting_structure": "a calculated one from the Materials Project"}, "values": {"mean_charges_e": {"P": 3.18, "H": -0.51, "S": -1.02, "F": -0.82}, "mean_basin_volumes_Å3": {"P": 5.7, "H": 9.0, "S": 33.8, "F": 15.2}}, "ground_state": {"method": "r²SCAN+rVV10", "program": "our DFT code", "energy_above_hull_meV_per_atom": 15, "magnetic_order": "none"}, "run_times": {"this_property": ["Our DFT code, r²SCAN+rVV10 single point with Bader charges (20 atoms, 120 k-points): 15 s on 16 vCPUs (AMD EPYC)."]}}